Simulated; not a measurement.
{"material": "amorphous SiO₂/largely crystalline HfO₂ with an oxide layer of 75% Sr and 25% Eu", "family": "dipole layers between amorphous silica and largely crystalline hafnia", "design": {"dopant": "Eu", "codopant": "Sr", "share": 75}, "added_cations_1e14_per_cm2": {"Eu": 1.81, "Sr": 5.44}, "method": "Learned potentials made this structure. NEP89 quenched the two films, and PET-MAD relaxed them, and then, with every mass set to 25 u, melted the middle of the stack at 5000 K, held it at 3200 K for 4.5 ps, cooled it to 1400 K in 9 ps and then to 100 K, and relaxed it. r²SCAN in VASP at 420 eV (PAW, Γ point, dipole correction) then relaxed it for up to 12 steps, towards 0.12 eV/Å. Atoms tagged 0 stayed where the potentials put them, and those tagged 2 moved as one body. A threshold shift is the vacuum step of a blank, which is the same stack with a layer of HfO₂, less this stack's. The learned potential is poor for open 4f shells, so it melted Y in place of Eu, and only the DFT relaxation tells the two apart. There Eu is trivalent, with its 4f electrons held in the core, so their levels are left out of the gap. Our DFT code has no PAW file of Eu, Gd or Yb with 4f in the core, so VASP calculated these cells. The undoped ones are our DFT code's.", "check_against_measurements": {"summary": "This method missed its check against measured shifts twice. At first, against the stack with no layer, only three of La, Al, Y, Mg and Sc had the right sign, where four were asked. The blank was brought in after that, and Ti, Ta, Sr and three lanthanides were tried, the last with Y standing in for them in the melt. Differences between layers were then 0.32 V off (root mean square), where 0.25 was allowed and predicting no change gives 0.44. Against the blank, ten of the 11 shifts were too negative, and two of the three measured as positive weren't reproduced. The most negative shift was about twice the largest reported for it, and for the four new elements with negative measured shifts, differences were no better than predicting none. So the check supports a large change's direction, and not its size. Most measured doses are unknown, and two values are inferred from abstracts. The other elements, and the gap, thickness and energy, are unchecked.", "properties": {"threshold shift": {"bar": "missed, with differences between layers 0.32 V off, where 0.25 was allowed and predicting no change gives 0.44, and two of three measured positive shifts not reproduced", "least_change_taken_as_resolved": "0.75 V"}}}, "limits": "There is no silicon channel, gate metal or fixed charge, and the layer was put at the interface by hand. The potentials have no explicit long-range electrostatics. PET-MAD's energies favour large dipoles more than r²SCAN's do, so it probably exaggerates differences between layers. The slab's free faces can set its gap. The melt's height is fixed by an assumed volume for each oxide, which the added thickness mostly repeats.", "zero_of_the_shifts": "The blank only adds HfO₂ to HfO₂, which should shift nothing, yet its vacuum step lies 0.26 ± 0.05 V from that of the stack with no layer, for an unknown cause. So the zero of these shifts is unsure by about that much, and those from the blank were mostly more negative than the measured ones.", "cells": 128, "threshold_shift_V": {"mean": -1.008, "standard_error": 0.083}, "added_thickness_angstrom": {"mean": 2.528, "standard_error": 0.026}, "slab_gap_r2SCAN_plus_HSE06_opening_eV": {"mean": 4.856, "standard_error": 0.06}, "energy_per_cation_from_crystalline_oxide_eV": {"mean": -0.877, "standard_error": 0.031}, "single_cells_shifts_V": [0.21, -0.85, 0.06, -0.67, -1.75, -2.4, -1.05, -1.44, -0.65, -2.7, -0.25, -0.61, -1.57, -1.79, -0.02, -4.37, -2.89, -1.67, -1.61, -0.06, -0.25, -0.39, -0.87, -2.52, -1.04, -0.17, -1.4, -0.71, -2.11, -0.89, -1.36, -1.8, -1.17, -0.07, -2.1, 0.28, -0.81, 0.27, -1.54, -0.57, -2.73, -1.93, 0.48, -1.46, -0.45, -0.43, -0.52, 0.76, -1.21, -1.36, -1.16, -1.38, -2.55, 0.27, -0.81, -1.11, -1.3, -1.95, -0.23, -2.24, 0.2, -0.94, -0.43, -2.13, -1.58, -0.53, 0.39, -1.3, -0.56, 0.08, -2.2, -0.51, -0.28, -0.57, -0.52, -1.03, -2.17, -2.78, -0.6, -1.92, -1.46, 1.16, -1.3, -1.32, -0.79, -1.13, 0.1, -1.53, -0.11, -2.1, -0.15, -0.39, -0.79, -2.2, -2.55, -0.71, -1.49, -1.36, -1.51, -2.56, -0.93, -1.42, -0.31, -1.3, -0.66, -1.38, -0.53, -1.81, 1.11, -0.89, -0.02, -0.06, -1.16, -0.69, 0.84, -0.13, -1.86, -1.42, 0.79, -1.0, -2.59, -0.79, 0.0, -1.32, -1.55, -0.87, 0.05, -0.88], "report": "Means over 128 cells, each ± its standard error. Learned potentials melted, quenched and relaxed them, and r²SCAN relaxed their middles further.\nThreshold shift from the blank: −1.01 ± 0.08 V. Single cells scatter by 0.94 V, with quartiles of −1.54, −0.93 and −0.39 V.\nThat is a dipole of −0.37 ± 0.03 D for each added cation, counted positive where the hafnia's side is positive.\nFrom the stack with no layer, the shift would be −0.74 ± 0.09 V. The check against measurements didn't settle which zero is better.\nFormal ionic charges on the same atoms, with no electronic screening, would give −0.66 ± 0.32 V from the blank.\nNo measured shift was compared for Eu.\nMeasured with Sr alone, in other stacks: the most negative of five caps of unknown dose (Kirsch et al., Applied Physics Letters, 2008), whose shifts were 0.25 to 0.6 V in size (Sivasubramani et al., VLSI Symposium 2007).\nEu: effective coordination number 5.3, with Eu–O bonds of 2.30 Å. Of its oxygens, 47% also bind Si and 58% Hf. Its depths have a standard deviation of 2.0 Å.\nSr: effective coordination number 5.2, with Sr–O bonds of 2.53 Å. Of its oxygens, 57% also bind Si and 53% Hf. Its depths have a standard deviation of 2.3 Å.\nAgainst the stack with no layer, Si–O–Si bridges change by −2.2 ± 0.2 a cell, and oxygens on just one Si by +4.6 ± 0.4. Against the blank, whose HfO₂ itself opens about two bridges, they change by −0.2 ± 0.2 and +0.5 ± 0.3.\nThickness added to the stack with no layer: +2.53 ± 0.03 Å. The melt was held 2.62 Å taller, by an assumed 36.1 Å³ for each added cation with its oxygen, so this thickness mostly repeats an input.\nGap of the whole slab: 4.86 ± 0.06 eV, against 5.09 in the blank. It is r²SCAN's mean of 3.73 eV, plus the 1.13 eV that HSE06 adds in 4 of the cells.\nIn r²SCAN the highest filled state lies 94% on O, with 26% in the two unmelted outer layers. In r²SCAN the lowest empty state lies 44% on Hf, 33% on O, 13% on Si, 5% on Sr, with 57% in the two unmelted outer layers. A state's shares are of its weight inside VASP's PAW spheres, and another division would give other shares.\nEnergy to take in a cation from Eu₂O₃ (space group 206, relaxed in r²SCAN in VASP) and SrO (space group 225, relaxed in r²SCAN in VASP): −0.88 ± 0.03 eV. It includes what the fast quench leaves in the glass.\nThe learned potential is poor for open 4f shells, so it melted Y in place of Eu, and only the DFT relaxation tells the two apart. The undoped ones are our DFT code's.\nr²SCAN's root mean square force on the melted atoms was 0.34 eV/Å before it relaxed them. The largest force left in a cell has a median of 0.15 eV/Å, and is at most 3.28.", "run_times": ["melt and quench of 2 cells with the learned potential PET-MAD, 64 runs (161 atoms): 1,931 to 5,747 s each on 4 vCPUs (AMD EPYC, Intel Xeon).", "r²SCAN relaxation in VASP, 128 runs (161 atoms): 1,063 to 5,224 s each on 16 vCPUs (AMD EPYC, Intel Xeon).", "HSE06 single point in VASP, 4 runs (161 atoms): 1,303 to 2,457 s each on 16 vCPUs (AMD EPYC, Intel Xeon)."]}